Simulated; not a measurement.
{"series": "Interstitials at the 30° Shockley partial (As core) in AlAs", "what_changes": "the defect", "about": "These values are gathered from the members' own records, and the series may have further members that aren't given here. A pair of members is compared in the methods that have both. The methods disagree on it if two put it in opposite orders, each by more than any stated margin, and it's otherwise too close to tell if one is within that margin. Signs are counted likewise. A percentage is null where the mean size is within the margin. Agreement between methods doesn't show that they're right.", "quantities": [{"quantity": "the binding energy at the best place found, with the Fermi level at mid-gap unless a note says otherwise, in eV (positive for attraction)", "methods_and_checks": ["Plane-wave PAW DFT, on periodic arrays of dislocations 1 to 4 nm apart. r²SCAN relaxed the structures, and the other methods are single points. This kind of calculation missed its small check against measurements. In Si, r²SCAN binds neutral O 44% and neutral B 90% more strongly than measured, and neutral Au 53% more weakly, though measurements average over sites. A weaker check of sites, mostly against images of nitride alloys, passed with 9 of 10: in eight cases in GaN, AlN and diamond (four from one experiment) r²SCAN puts the solute on the observed side of the core, as its size alone would, and in GaN it picks the dislocation that gathers more Al, but not the one that gathers more Mg. Binding energies in other hosts, and the charge levels, are unchecked."], "members": [{"member": "H", "note": "Its charge is −1 at the core and −1 in the perfect crystal. Its record lists doubts.", "r²SCAN": 1.45, "HSE06": 1.37, "dielectric-dependent r²SCAN hybrid": 1.5}, {"member": "Li", "note": "Its charge is −1 at the core and +1 in the perfect crystal. Its record lists doubts.", "r²SCAN": 0.81, "HSE06": 0.49, "dielectric-dependent r²SCAN hybrid": 0.73}, {"member": "Be", "note": "Its charge is 0 at the core and +2 in the perfect crystal. Its record lists doubts.", "r²SCAN": 2.21, "HSE06": 1.94, "dielectric-dependent r²SCAN hybrid": 2.2}, {"member": "O", "note": "Its record lists doubts.", "r²SCAN": 1.32, "HSE06": 1.28, "dielectric-dependent r²SCAN hybrid": 1.35}, {"member": "F", "note": "Its charge is −1 at the core and −1 in the perfect crystal. Its record lists doubts.", "r²SCAN": 1.14, "HSE06": 1.12, "dielectric-dependent r²SCAN hybrid": 1.15}, {"member": "Ni", "note": "Its charge is −1 at the core and 0 in the perfect crystal. Its record lists doubts.", "r²SCAN": 0.79, "HSE06": 0.89, "dielectric-dependent r²SCAN hybrid": 0.93}, {"member": "Cu", "note": "Its charge is −1 at the core and +1 in the perfect crystal. Its record lists doubts.", "r²SCAN": 1.34, "HSE06": 1.03, "dielectric-dependent r²SCAN hybrid": 1.27}, {"member": "Zn", "note": "Its charge is 0 at the core and +2 in the perfect crystal.", "r²SCAN": 2.45, "HSE06": 2.2, "dielectric-dependent r²SCAN hybrid": 2.43}], "agreement": {"margin": 0.03, "all methods": {"on_each_member's_sign": {"agree": 8, "disagree": 0}, "on_each_pair's_order": {"agree": 25, "disagree": 1, "too_close_to_tell": 2}}, "HSE06 against r²SCAN": {"on_each_member's_sign": {"agree": 8, "disagree": 0}, "on_each_pair's_order": {"agree": 25, "disagree": 1, "too_close_to_tell": 2}, "mean_difference": -0.149, "mean_absolute_difference_as_percent_of_the_mean_size": 12.1, "mean_absolute_difference_in_changes_between_members_as_percent_of_their_mean_size": 26.8}, "dielectric-dependent r²SCAN hybrid against r²SCAN": {"on_each_member's_sign": {"agree": 8, "disagree": 0}, "on_each_pair's_order": {"agree": 26, "disagree": 0, "too_close_to_tell": 2}, "mean_difference": 0.00625, "mean_absolute_difference_as_percent_of_the_mean_size": 3.6, "mean_absolute_difference_in_changes_between_members_as_percent_of_their_mean_size": 11.8}}}]}